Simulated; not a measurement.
{"film": "amorphous In–Ga oxide (In:Ga = 1:2)", "defect": "one H in an oxygen vacancy", "series": "Single H atoms in oxygen vacancies in amorphous In–Ga oxide (In:Ga = 1:2), from site to site", "method": "Plane-wave PAW DFT in our DFT code, at the one k-point (¼, ¼, ¼) and at the film's own fixed lattice. r²SCAN found the structures, with the middle of a smooth cutoff at 330 eV in the searches and then at 540 eV. HSE06, DD-PBE0 and HISS are single points at those structures, at 510 eV. DD-PBE0 has 1/ε∞ = 0.284 of exact exchange, by the film's calculated ε∞, and HISS is a double range-separated hybrid. An even number of electrons was relaxed without spin, and then tested for a lower magnetic state in r²SCAN, but in the hybrids only at saddles with a narrow gap. \"HSE06, relaxed\" is no single point, but has each structure converged again in HSE06. At each charge DFT relaxed starting structures about the site, and for a full shell that stayed there a learned potential proposed more. The lowest form at the site was taken, which needn't be the lowest in the cell. Where hops were searched, it then settled, step by step, into any lower minimum that it reaches with its electrons kept, either over less than 0.2 eV or, if that minimum is no hop away, by a way no higher than its lowest hop. Values are for the settled form unless they say otherwise. Only forms with the H on metal were searched, and a hydroxyl beside trapped electrons may lie lower. Further electrons count as the defect's if a metal within 4.2 Å of the H has a good share of them, so their trap may be a new bond beside it. Some starts at −1 moved metals or an O by 1 to 3 Å to make room for one, and how fast such a form arises is unknown. The learned potential followed up only the first round of those starts, and only where that gave a new or lower form. A formation energy has the Fermi level at the conduction edge, counts O from ½O₂ and H from ½H₂ at rest, and has Kumagai and Oba's correction for a charge's images. A level (q/q′) is the Fermi level at which those charges tie. Levels are counted from the same method's conduction edge in the perfect cell, with its atoms at rest, so a negative one is in the gap and a positive one in the band. That edge is at Γ, from a 2×2×2 mesh. Electrons that spread over more than a quarter of the atoms are the band's, and give no value. Atoms' shares and charges, lengths and harmonic wavenumbers are r²SCAN's. A free energy adds the ideal gas and three modes for each atom that comes or goes, and no other change in the film's vibrations or edges. To see whether the glass itself had relaxed, each full shell's form was undone, with any missing O put back in the best of up to 25 holes. A form one hop away wasn't, and may include such a gain. It's the end of one of the lowest few hops, and others may end lower. In, Ga and Zn count as bonded to O within 2.65, 2.35 and 2.5 Å, and to H within 2.45, 2.2 and 2.25. A bond to O is broken or made if it passes that by 0.15 Å on both sides. Coordinates are in Å from the O, the vacant site, the H or the middle of two H.", "film's_making": "The film is modelled by 8 cubic, periodic and stoichiometric cells of 180 atoms, with no surface and no hydrogen of their own. A learned potential cooled each from a melt, at 10 K/ps from 1,900 to 700 K, at no pressure. r²SCAN relaxed the cells to zero pressure, though a cube keeps a shear stress of about 1 GPa, and aged them: it put a vacancy (neutral, and +2) or a proton at each O, or a hydride beside each metal atom, relaxed, undid that and relaxed again, and kept any form that was over 0.04 eV lower with no O–O or metal–metal bond. A wider search can still find lower ones. A sputtered or ALD film isn't made so, and its structure may differ.", "known_errors": "At 34 sites r²SCAN's search was repeated with twice the effort and another seed. Of their 60 forms, 49 kept their energy within 0.05 eV. Seven came out lower, by up to 0.4 eV (about 30% of r²SCAN's gap), and four higher, by up to 0.75. Forms in five compositions were relaxed again in cells eight times as large, in r²SCAN at the lower cutoff and with no new search. Some bare vacancies then gave their electrons to the band, and fell by 0.4 to 1.5 eV (30% of r²SCAN's gap or more), so the small cell can hold forms that a film wouldn't. They were all three neutral ones whose filled level lay within 0.3 eV of the conduction edge, three of 13 from there to 0.7, and seven of nine at +1 within 0.6, but none of 13 deeper forms. With electrons kept at the defect, 39 levels moved by 0.05 eV (root mean square; 4% of that gap), and 81 formation energies by 0.06, but 20 others, in which more than five atoms move over 0.5 Å, by 0.18 (15%). At the same structures, 16 r²SCAN levels differed in VASP by 0.04 eV, and 40 formation energies by 0.07 (root mean squares; 3 and 5% of the gap). From each method's conduction edge, 29 levels lay on average 0.57 eV higher in r²SCAN than in the RPA with G₀W₀'s edge, and 0.40 higher in HSE06 (19 and 14% of G₀W₀'s gap). DD-PBE0's and HISS's differed from the RPA's by 2 and 5% of it (root mean squares), though their gaps are 17% wider. Those tests were made before starts that rearrange the film were added at −1. With about twice the starts, that form's energy then stayed within 0.05 eV at 11 of 16 sites, fell at two, by up to 0.7 eV (about half of r²SCAN's gap), and rose at three, by up to 0.5. In cells eight times as large, 20 forms with two electrons trapped beside one H were relaxed again too. Five of the nine whose filled level lay over r²SCAN's conduction edge or within 0.3 eV of it gave them to the band, but none of 11 deeper ones. With their electrons kept, their levels moved by 0.05 eV (root mean square; 3% of r²SCAN's gap). ", "lab_check": "We found no measured thermodynamic level or formation energy of this defect in an amorphous film, so those and their trends with composition are unchecked. In crystalline ZnO, r²SCAN makes H on an O site a shallow donor, as is observed. Five of hydrogen's harmonic wavenumbers in crystalline ZnO and In₂O₃ were 5.3% from measured ones in r²SCAN (root mean square, with the stretches' anharmonicity taken out), which just misses our bar of 5%. This defect's two were 8% low and 5% high. HSE06's gap of amorphous InGaZnO₄ is 21% under measured ones, and DD-PBE0's and HISS's are 8 to 9% over.", "cell": {"atoms": "In24 Ga48 O108", "side_Å": 13.02, "film's_density_g/cm³": 5.82}, "site": "cell 1, site 135 (InGa3), an O that was chosen at random, apart from its cell's others", "that_O_in_the_perfect_film": {"its_metals_(and_how_many_O_each_has)": "Ga at 1.96 Å (5 O), Ga at 2.02 Å (5 O), In at 2.14 Å (5 O), Ga at 2.24 Å (6 O)", "Bader_charge_e": -1.3, "electron's_potential_energy_over_the_mean_at_O_eV": -0.51, "atoms_within_3.5_Å_xyz": "O 0.00 0.00 0.00; Ga -0.02 -1.46 1.30; Ga 1.47 1.27 0.53; In -1.84 0.84 -0.71; Ga 1.34 -1.00 -1.49; O 0.83 0.84 2.28; O 1.52 -2.14 -0.04; O 2.63 0.27 -0.74; O -0.38 -2.06 -1.95; O -2.70 -1.01 -0.15; O 0.84 0.22 -2.84; O -1.18 2.83 -0.75; O 1.49 2.79 -0.55; Ga -1.88 -2.46 -0.89; O -0.91 -3.07 0.59; O -1.25 -1.43 2.79; O -2.02 1.30 2.40; O 1.25 -2.15 2.44; O -1.99 0.42 -2.84"}, "cell's_gap_eV": {"r²SCAN": 1.71, "HSE06": 2.76, "DD-PBE0": 3.79, "HISS": 3.72, "HSE06, relaxed": 2.85}, "calculated_static_permittivity_in_the_correction": 12.8, "charges": [{"charge": "+1", "starting_structures": "28", "hydrogen_is": "H on metal", "hydrogen": [{"nearest_O_Å": 2.442, "its_metals": "In at 1.83 Å (4 O), Ga at 2.08 Å (4 O)", "Bader_charge_e": -0.47}], "from_the_chosen_site_Å": 0.61, "film's_change": {"furthest_move": "O by 0.78 Å", "move_over_0.5_Å": "3 O", "bonds_broken": "1 In–O and 1 Ga–O", "bonds_made": "1 In–O and 2 Ga–O"}, "atoms_within_3.5_Å_xyz": "H 0.00 0.00 0.00; In -1.71 0.50 -0.42; Ga 1.63 0.95 0.87; O 0.79 0.06 2.31; Ga 1.62 -1.44 -1.21; Ga 0.16 -1.89 1.89; O 1.00 -0.21 -2.50; O 2.68 -0.05 -0.38; O -1.09 2.51 -0.38; O 1.50 -2.33 0.45; O -0.26 -2.43 -1.54; O -2.54 -1.36 0.26; O 1.60 2.50 -0.15; O -1.89 -0.02 -2.53; Ga -0.58 -1.24 -3.01; Ga -1.76 -2.84 -0.48; Ga 0.25 3.12 -1.46; O -1.87 0.83 2.82", "H's_wavenumbers_cm⁻¹": [1464, 763, 638], "formation_energy_eV": {"r²SCAN": 3.85, "HSE06": 3.85, "DD-PBE0": 4.31, "HISS": 4.49, "HSE06, relaxed": 3.86}, "of_which_the_images'_correction_in_r²SCAN_eV": 0.09, "to_add_for_a_free_energy_eV": {"for its O, against 0.2 bar of O₂": {"100 °C": -0.39}, "for its H, against 0.05 bar of H₂": {"100 °C": 0.29}, "note": "Those two gases can't be in equilibrium together. In H₂, water sets a far lower potential for O, which wasn't calculated."}}, {"charge": "0", "starting_structures": "12, of which 9 gave electrons to the conduction band", "hydrogen_is": "H on metal", "hydrogen": [{"nearest_O_Å": 2.509, "its_metals": "Ga at 1.58 Å (3 O), Ga at 1.89 Å (4 O), In at 2.42 Å (4 O)", "Bader_charge_e": -0.44}], "trapped_electrons": {"of_the_highest_filled_level": "In with 4 O has 26% (and gains 0.43 e), Ga with 4 O has 6% (and gains 0.20 e)", "closest_of_those_metals": "In–Ga at 3.02 Å, against 3.75 in the perfect film"}, "from_the_chosen_site_Å": 0.69, "film's_change": {"furthest_move": "O by 1.36 Å", "move_over_0.5_Å": "6 O, 2 Ga and 1 In", "bonds_broken": "3 In–O and 4 Ga–O", "bonds_made": "2 In–O and 2 Ga–O"}, "trapped_electrons'_Kohn–Sham_level_eV": {"r²SCAN": 0.0, "HSE06": -0.5, "DD-PBE0": -1.41, "HISS": -1.05, "HSE06, relaxed": -0.53}, "formation_energy_eV": {"r²SCAN": 4.86, "HSE06": 4.65, "DD-PBE0": 4.69, "HISS": 4.85, "HSE06, relaxed": 4.64}}, {"charge": "−1", "starting_structures": "71, of which 37 gave electrons to the conduction band, 4 trapped their charge elsewhere in the film and 4 went to another place or bonding", "hydrogen_is": "H on metal", "hydrogen": [{"nearest_O_Å": 2.441, "its_metals": "Ga at 1.53 Å (4 O), In at 2.26 Å (3 O)", "Bader_charge_e": -0.42}], "trapped_electrons": {"of_the_highest_filled_level": "In with 3 O has 32% (and gains 0.99 e)"}, "from_the_chosen_site_Å": 0.65, "film's_change": {"furthest_move": "O by 1.23 Å", "move_over_0.5_Å": "1 O", "bonds_broken": "1 In–O", "bonds_made": "2 Ga–O"}, "atoms_within_3.5_Å_xyz": "H 0.00 0.00 0.00; Ga 0.16 -1.18 0.97; In -1.23 1.41 -1.26; O 1.09 1.30 1.75; O -2.39 -0.51 -0.69; Ga 1.83 1.90 0.15; O 1.82 -1.83 -0.56; Ga 1.69 -0.71 -2.03; O -0.66 -2.73 0.16; O -0.10 -1.51 -2.36; Ga -1.58 -2.01 -1.33; O -1.03 -1.13 2.48; O 2.69 0.72 -1.09; O 1.51 -1.82 2.01; O -1.75 1.70 2.02", "H's_wavenumbers_cm⁻¹": [1943, 814, 706], "trapped_electrons'_Kohn–Sham_level_eV": {"r²SCAN": -0.36, "HSE06": -0.91, "DD-PBE0": -1.8, "HISS": -1.4, "HSE06, relaxed": -0.94}, "formation_energy_eV": {"r²SCAN": 5.29, "HSE06": 4.82, "DD-PBE0": 4.44, "HISS": 4.8, "HSE06, relaxed": 4.78}, "of_which_the_images'_correction_in_r²SCAN_eV": 0.1, "to_add_for_a_free_energy_eV": {"for its O, against 0.2 bar of O₂": {"100 °C": -0.39}, "for its H, against 0.05 bar of H₂": {"100 °C": 0.33}, "note": "Those two gases can't be in equilibrium together. In H₂, water sets a far lower potential for O, which wasn't calculated."}}], "level_(+1/−1)_from_the_conduction_edge_eV": {"r²SCAN": 0.72, "HSE06": 0.49, "DD-PBE0": 0.06, "HISS": 0.16, "HSE06, relaxed": 0.46}, "stable_charge_at_the_conduction_edge,_before_any_hop": {"r²SCAN": "+1", "HSE06": "+1", "DD-PBE0": "+1", "HISS": "+1", "HSE06, relaxed": "+1"}, "those_methods_agree_on_it": true, "formation_energy_of_this_site's_vacancy_with_no_H,_before_any_settling_elsewhere,_by_charge_eV": {"+2": {"r²SCAN": 4.36, "HSE06": 4.57, "DD-PBE0": 5.52, "HISS": 5.8, "HSE06, relaxed": 4.62}, "0": {"r²SCAN": 4.28, "HSE06": 4.03, "DD-PBE0": 4.12, "HISS": 4.51, "HSE06, relaxed": 4.03}}, "energy_of_filling_it_from_H₂,_for_each_H,_with_electrons_at_the_conduction_edge_eV": {"from charge 0 to +1": {"r²SCAN": -0.43, "HSE06": -0.19, "DD-PBE0": 0.19, "HISS": -0.02, "HSE06, relaxed": -0.17}, "from charge +2 to +1": {"r²SCAN": -0.52, "HSE06": -0.73, "DD-PBE0": -1.21, "HISS": -1.31, "HSE06, relaxed": -0.76}}, "notes": ["At charge 0, in r²SCAN, HSE06 and relaxed HSE06, the highest filled level lies over the conduction edge or within 0.6 eV of it, so in a larger cell the band may take its electrons.", "At charge −1, a start in which the vacancy or its H went to another place or bonding lay 0.2 eV lower in the search."], "note_on_the_runs": "A run of rough relaxations has up to four, with the time of all and the steps of the longest.", "run_times": ["rough r²SCAN relaxations of a search, in our DFT code, 42 runs (180 atoms): 109 to 2,473 s each on 4 vCPUs (AMD EPYC, Intel Xeon).", "relaxations with a learned potential, and not DFT, 2 runs (180 atoms): 8 s each on one shared H100.", "r²SCAN relaxation and single point, in our DFT code, 4 runs (180 atoms): 182 to 659 s each on 8 vCPUs (AMD EPYC, Intel Xeon).", "single points in HSE06, DD-PBE0, HISS, with the search for lower states, in our DFT code, 3 runs (180 atoms): 55 to 131 s each on one H100.", "HSE06 relaxation and single point, in our DFT code, 3 runs (180 atoms): 23 to 52 s each on one H100.", "r²SCAN force constants by finite differences, in our DFT code, 3 runs (180 atoms): 193 to 582 s each on 8 vCPUs (AMD EPYC, Intel Xeon).", "the molecule O₂ in each method, in our DFT code (2 atoms): 44 s on one H200.", "the molecule H₂ in each method, in our DFT code (2 atoms): 43 s on one H200.", "rough r²SCAN relaxations of a search, in our DFT code (180 atoms): 9 s on one H200.", "r²SCAN relaxation and single point, in our DFT code (180 atoms): 16 s on one H200.", "single points in HSE06, DD-PBE0, HISS, with the search for lower states, in our DFT code (180 atoms): 53 s on one H200.", "HSE06 relaxation and single point, in our DFT code (180 atoms): 28 s on one H200.", "single points in r²SCAN, HSE06, DD-PBE0, HISS, with the search for lower states, in our DFT code (180 atoms): 131 s on one H200.", "single points in HSE06, with the search for lower states, in our DFT code (180 atoms): 37 s on one H200."]}